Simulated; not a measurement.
{"material": "amorphous Hf₇₀Al₂₂Zr₈ oxynitride with 30% N", "nominal_atomic_percent": {"Al": 8.32, "Hf": 26.48, "N": 18.65, "O": 43.52, "Zr": 3.03}, "how_its_cells_were_made": "The learned potential PET-MAD-S 1.6 cooled 6 melts of about 98 atoms (starting temperature 4300 to 4400 K) at 94 to 97 K/ps, with its pressure corrected to DFT's, to 45% of their starting temperature, and then to 300 K in a few ps. VASP, in r²SCAN+rVV10 without spin, then relaxed each glass's atoms and volume at 0 K. Springs kept the hot anions from pairing. So fast a quench leaves more disorder than a real glass has, and the composition may really crystallise or unmix.", "cell": "Number 2 of 6. One cell's values scatter about the glass's.", "atoms_in_the_cell": {"Al": 9, "Hf": 26, "N": 19, "O": 43, "Zr": 3}, "structure": {"method": "A learned potential's quench, last relaxed in r²SCAN+rVV10 by our DFT code.", "cubic_cell_side_angstrom": 10.594, "positions_angstrom": {"Al": [[2.11, 1.65, 3.49], [0.36, 0.27, 10.17], [7.77, 9.13, 6.53], [9.76, 0.51, 7.69], [4.72, 6.08, 0.05], [4.26, 8.03, 2.76], [6.68, 1.11, 7.01], [7.92, 1.75, 9.63], [0.96, 9.65, 1.99]], "Hf": [[2.91, 2.85, 0.07], [6.65, 9.11, 0.28], [2.54, 5.74, 8.26], [3.31, 0.99, 7.98], [7.34, 4.33, 4.04], [8.19, 3.96, 7.37], [3.24, 8.66, 0.17], [8.74, 7.23, 2.94], [8.77, 4.94, 0.29], [5.98, 3.51, 0.74], [6.86, 9.69, 3.87], [3.97, 4.89, 2.99], [1.64, 7.12, 3.72], [5.11, 3.79, 7.59], [10.29, 9.6, 4.57], [4.59, 0.72, 1.97], [8.95, 6.51, 5.8], [5.22, 2.29, 4.48], [4.74, 8.92, 7.83], [8.41, 1.22, 1.98], [2.22, 3.39, 5.92], [6.69, 6.54, 8.63], [10.47, 4.39, 3.32], [1.65, 8.84, 7.24], [9.68, 7.51, 8.93], [0.48, 3.09, 8.63]], "N": [[6.44, 0.84, 2.81], [10.29, 6.31, 4.19], [1.71, 4.35, 9.78], [8.72, 6.01, 8.04], [6.84, 2.56, 8.35], [8.47, 8.57, 4.71], [5.19, 7.97, 9.69], [5.74, 3.47, 2.7], [6.35, 7.94, 6.97], [2.45, 8.3, 2.26], [0.77, 2.79, 4.41], [6.67, 5.36, 10.52], [8.99, 4.33, 5.39], [4.77, 9.41, 1.39], [6.47, 5.2, 7.02], [9.99, 6.61, 0.27], [1.8, 5.28, 2.68], [7.33, 6.35, 4.45], [7.01, 2.48, 5.58]], "O": [[3.26, 3.26, 4.07], [2.61, 1.8, 1.77], [3.09, 10.07, 6.63], [4.04, 4.44, 0.84], [4.15, 2.32, 6.35], [6.58, 10.38, 5.69], [10.46, 4.13, 1.27], [7.89, 8.18, 9.57], [1.05, 4.51, 7.22], [8.9, 0.4, 3.8], [10.36, 0.31, 6.03], [5.32, 4.62, 4.72], [3.49, 4.85, 6.66], [4.83, 1.89, 0.35], [7.53, 8.61, 2.01], [5.29, 0.3, 7.93], [3.15, 9.81, 9.08], [7.41, 0.34, 0.07], [4.75, 6.59, 1.83], [8.83, 2.87, 3.15], [10.11, 0.31, 1.21], [1.6, 1.56, 9.71], [3.31, 7.54, 7.31], [3.81, 0.86, 3.84], [8.07, 0.02, 7.58], [1.43, 9.64, 0.31], [4.56, 5.39, 8.91], [1.05, 7.19, 8.35], [0.28, 9.9, 8.52], [9.4, 8.31, 6.97], [5.36, 8.39, 4.1], [1.66, 1.96, 7.2], [3.62, 6.59, 4.22], [9.31, 3.83, 9.22], [9.59, 2.34, 7.14], [2.88, 6.7, 10.33], [7.91, 2.77, 0.58], [1.14, 0.11, 3.43], [8.4, 5.27, 2.38], [10.45, 8.48, 2.77], [1.19, 8.37, 5.37], [3.84, 2.76, 8.87], [9.67, 1.3, 9.36]], "Zr": [[1.2, 5.7, 0.7], [5.54, 6.57, 5.45], [9.39, 2.09, 5.09]]}}, "density": {"method": "The volume that VASP's r²SCAN+rVV10 gave after the learned potential's quench.", "known_error": "It was 4% from the measured density (root mean square) in 45 oxide glasses and dense films.", "g_per_cm3": 8.54}, "thermal_conductivity": {"method": "Calculated by the harmonic theory of Allen and Feldman, in r²SCAN+rVV10 without spin, by our plane-wave PAW DFT code. That relaxed the cell's atoms again at its volume, to 0.003 eV/Å, and found its force constants by perturbation theory, at 500 eV and Γ. They were interpolated to 4×4×4 wavevectors, with the long-ranged forces of the Born charges. A mode's diffusivity sums its couplings to the others by the heat flux, and we gave that sum's delta function a Gaussian's standard deviation of 1.3 meV, which is four spacings of the lower half of the modes. The modes have Bose–Einstein statistics, and the structure is frozen at every temperature. Anharmonicity, the long free paths of sound waves, any electrons' heat and a film's interfaces are left out.", "known_error": "It usually reads low, and it failed its check on films. For about 55 bulk oxide glasses at room temperature, it gave a median 0.8 of the measured value, and 0.65 to 1.1 for eight in ten. About a quarter of those were measured as diffusivities, which we multiplied by our own heat capacities. For 19 oxide and nitride films the median was 0.8 too, but that range was 0.5 to 1.6, and it predicted the changes between one laboratory's films no better than assuming none. In–Zn and In–Ga–Zn oxides read 0.45 to 0.75, and no oxide of Hf or Zr could be checked. Other temperatures are nearly unchecked, and the cold values can be much lower still, as Si₃N₄'s was at 100 K.", "at_300_k_w_per_m_k": 0.818, "along_x_y_and_z_at_300_k_w_per_m_k": [0.836, 0.816, 0.803], "by_temperature_w_per_m_k": {"100 K": 0.368, "150 K": 0.523, "200 K": 0.65, "250 K": 0.747, "300 K": 0.818, "400 K": 0.909, "500 K": 0.96, "600 K": 0.991}}, "dielectric_response": {"method": "Perturbation theory in r²SCAN+rVV10 by our DFT code, on a shifted 2×2×2 mesh, with the ions' part from the harmonic modes at Γ. One soft mode can dominate that part in a cell.", "known_error": "These weren't themselves checked against measurements. In 356 oxide cells both constants were a median 2% above those of a method in VASP, whose static constant erred by about 25% against measured oxides. That one was 1.6 to 1.8 times too high for five of nine films with much La or Zr, and only 0.4 to 0.6 of the four highest measured constants, those of Nb₂O₅, SrTa₂O₆, LaLuO₃ and a bismuth borate.", "electronic_dielectric_constant": 5.14, "static_dielectric_constant": 20.6, "mean_born_charges_e": {"Al": 3.13, "Hf": 4.77, "N": -3.1, "O": -2.51, "Zr": 4.79}}, "run_times": ["r²SCAN+rVV10 relaxation, perturbation theory with a field and Allen–Feldman sums in our DFT code (100 atoms): 694 s on 16 vCPUs (AMD EPYC)."]}